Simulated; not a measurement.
{"formula": "Sr3SnAs4", "space_group": "Pnma", "property": "self-trapping of a carrier as a small polaron", "of": {"carrier": "electron"}, "method": {"name": "r²SCAN+rVV10 supercell at one k-point, searched from several distortions in PBEsol, with the carrier's self-interaction avoided by taking its energy from an orbital of the distorted, neutral cell and its forces from a run with a twentieth of it, and corrected for the cell's size", "program": "VASP 6.6.1, with our DFT code for the permittivities, and pydefect 0.10.1 for the correction", "known_error": "In 34 cases in oxides and halides, of which only three were free holes, it agreed with measurement on whether a carrier traps itself."}, "notes": ["A starting distortion around a single atom was calculated for Sn and Sr, and for no other element.", "The values leave out spin–orbit coupling."], "caution": "The crystal's structure or ground state is in some doubt; see the notes after the results.", "structure": {"cell": {"a": 8.546, "b": 10.811, "c": 9.982}, "sites": [["Sr", "4c", 0.156, 0.25, 0.0903], ["Sr", "8d", 0.0514, 0.5536, 0.3102], ["Sn", "4c", 0.265, 0.25, 0.5425], ["As", "4c", 0.0205, 0.25, 0.3897], ["As", "4c", 0.1849, 0.25, 0.7879], ["As", "8d", 0.1304, 0.5327, 0.9603]], "relaxed_in": "r²SCAN+rVV10", "starting_structure": "a calculated one from the Alexandria database"}, "values": {"trapping_energy_eV": 0.0}, "ground_state": {"method": "r²SCAN+rVV10", "program": "our DFT code", "energy_above_hull_meV_per_atom": 83, "magnetic_order": "none"}, "notes_on_the_results": {"notes": ["The supercell has 64 atoms, and its images lie 13.1 Å apart. In that cell, at one mean-value k-point, away from Γ, VASP relaxed four starting distortions with PBEsol, and then with r²SCAN+rVV10 the lowest that stayed localised and the likeliest that didn't. In r²SCAN+rVV10, at that k-point, the undistorted cell's lowest empty orbital is 51% on As, 29% on Sn and 20% on Sr, counting only what lies within spheres about the atoms, which would miss much of it if it is s-like. The electron's level is the energy of the lowest empty orbital of the distorted, neutral cell.", "A localised electron is only metastable, and costs 0.07 eV more than a free one at the conduction-band bottom. So the trapping energy is given as 0, though that cost is within this method's error. Its level lies 0.62 eV below that edge, and the distortion costs 0.69 eV.", "The carrier is shared by two As that were already bonded, and hold 28% of its orbital each. Their bond lengthens from 2.47 to 2.87 Å. The first As's bond to Sn, of 2.65 Å, shortens by 0.09 Å, and its 5 bonds to Sr, of 3.24 to 3.60 Å, change by between −0.24 and +0.17 Å.", "These energies already include pydefect's correction for the cell's small size, mostly for the ions' polarisation beyond it. It lowers the electron's energy by 0.07 eV and deepens its level by 0.14 eV, but those parts depend on the supercell, and only the totals belong to the crystal. The correction uses a high-frequency permittivity of 10.2 to 16.1 by axis, and a static permittivity of 19 to 29 by axis.", "The remaining notes are on the crystal's structure and ground state.", "At its size, the gap in r²SCAN+rVV10 is typically 20 to 40% too narrow, by our tests, and can be under half the real one."]}, "run_times": {"this_property": ["Our DFT code, r²SCAN single point, 2 runs (32 atoms): 9 s (54 k-points) and 12 s (3×3×3 k-mesh) on 16 vCPUs (AMD EPYC).", "Our DFT code, r²SCAN single point with band energies, 3 runs (32 atoms, 36 k-points): from 28 s (bands at 42 k-points) to 43 s (bands at 22 k-points) on 16 vCPUs (AMD EPYC), summing to 1.7 min.", "Our DFT code, r²SCAN DFPT Γ-point phonons, permittivity and Born charges with their ground state (32 atoms, 36 k-points, 288-point k-mesh for the density and further k-points of its own for the field's response): 19 min on 32 vCPUs (Intel Xeon).", "pydefect, finite-size charge corrections, 2 runs: 2 to 3 s each on 4 vCPUs (Intel Xeon)."]}}